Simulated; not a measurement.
{"formula": "Yb2FeC4", "space_group": "Ibam", "property": "magnetic moments under pressure", "method": {"name": "r²SCAN, from cells of slightly less and more volume with the shape and atoms relaxed, at 0 K", "program": "dft", "known_error": "In our tests of r²SCAN on three strongly magnetic metals, the net moment's fall with pressure was within 12% of the measured one in two of them, but three times too small in YFe₂, and in 29 crystals whose d ln m/d ln V was 1 or more, another meta-GGA found no magnetic order in half, and typically differed by a factor of two in the rest."}, "notes": ["The values leave out spin–orbit coupling.", "The remaining notes are on the crystal's structure and ground state.", "r²SCAN binds trivalent Yb too weakly, by about 0.6 eV for each Yb atom beyond its usual error, and divalent YbCl₂ by 0.4, in our tests against measurement. It also puts Yb's filled 4f levels too high, which narrows the gap of a compound of divalent Yb or closes it. r²SCAN puts the magnetic metals Cr, Fe and Co too low in energy beside many of their compounds, so one that has been made can seem unstable, most of all where that element is among its competing phases.", "r²SCAN can give a metal moments that are too large, or that the real one lacks, and can choose the wrong order."], "caution": "The crystal's structure or ground state is in some doubt; see the notes after the results.", "structure": {"cell": {"a": 7.568, "b": 9.581, "c": 4.97}, "sites": [["Yb", "8j", 0.1589, 0.3561, 0], ["Fe", "4a", 0, 0, 0.25], ["C", "8j", 0.1544, 0.6282, 0], ["C", "8j", 0.1789, 0.0853, 0]], "relaxed_in": "r²SCAN", "starting_structure": "a calculated one from the Materials Project"}, "values": {"log_moment_slope_with_log_volume": 0.63, "hydrostatic_bulk_modulus_GPa": 103}, "ground_state": {"method": "r²SCAN", "program": "dft", "energy_above_hull_meV_per_atom": 26, "magnetic_order": "antiferromagnetic"}, "notes_on_the_results": {"notes": ["With 2% less and more volume (steps of 0.02 in ln V), and the shape and atoms relaxed, in the same magnetic order, the pressure changes by +2.15 and −1.96 GPa, which is a bulk modulus of 103 GPa. Each 1% of volume changes a by 0.22%, b by 0.48% and c by 0.30%.", "The integral of the spin density's size, which is 0.47 μB per atom, changes by −1.35% when squeezed and by +1.17% when stretched, so d ln m/d ln V is 0.63.", "The remaining notes are on the crystal's structure and ground state.", "In its magnetic order, a distortion shifts atoms by up to 0.02 Å, which is averaged out in the structure that is given.", "Spin–orbit coupling takes the ground state's density of states at the Fermi level from 0.74 to 1.03 per eV per atom. So large a change may come from a sharp peak, and is then unreliable."]}, "run_times": {"this_property": ["r²SCAN relaxation in a fixed cell, 8 runs (28 atoms, 280 k-points, spin-polarised): from 12 min (3 steps) to 39 min (7 steps) on 16 vCPUs, summing to 2.7 h.", "r²SCAN relaxation in a fixed cell (28 atoms, 280 k-points, spin-polarised, 4 steps): 52 min on 32 vCPUs (AMD EPYC).", "r²SCAN relaxation in a fixed cell, with its SCF unconverged (28 atoms, 280 k-points, spin-polarised): 8.0 min on 16 vCPUs (AMD EPYC).", "Together these used 74 vCPU-hours."]}}